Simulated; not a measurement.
{"formula": "Y8GeSi3Te4", "space_group": "R-3m", "property": "electric field gradients and quadrupole couplings", "method": {"name": "r²SCAN+rVV10", "program": "dft", "known_error": "In our tests on 74 crystals, 83 quadrupole couplings of various elements lay typically 10% from the measured ones, and within 25% four times in five, though small ones can be far off."}, "notes": ["Spin–orbit coupling is left out, which can move the gradients at and beside Te. In our tests it moved some heavy elements' by next to nothing, and Bi's in Bi₂Se₃ by over half."], "caution": "Some of these results are doubtful; see the notes after them.", "structure": {"cell": {"a": 8.439, "c": 21.252}, "sites": [["Y", "6c", 0, 0, 0.2604], ["Y", "18h", 0.1664, 0.8336, 0.5937], ["Ge", "3a", 0, 0, 0], ["Si", "9e", 0.5, 0, 0], ["Te", "3b", 0, 0, 0.5], ["Te", "9d", 0.5, 0, 0.5]], "relaxed_in": "r²SCAN+rVV10", "starting_structure": "a calculated one from the Alexandria database"}, "values": {"sites": null}, "ground_state": {"method": "r²SCAN+rVV10", "program": "dft", "energy_above_hull_meV_per_atom": 13, "magnetic_order": "none"}, "notes_on_the_results": {"notes": ["The gradients are for atoms at rest. Vzz is the tensor's principal value of largest size, in 10²¹ V/m², and η its asymmetry. C_Q is the size of eQVzz/h, for ⁷³Ge, which has spin 9/2 and Q = −196 mb (Stone, IAEA, INDC(NDS)-0833, 2021). A site's number counts its element's sites in the structure's order. None is given as a value, since a gradient at Ge didn't settle.", "The gradient at Ge didn't settle, since its Vzz of about +0.22 changes by 0.09 on a coarser mesh of k-points.", "Vzz at other sites: Y1 +0.56, Y2 +0.58, Si −0.14 (with η = 0.95, so of unsure sign), Te1 +0.47, Te2 +0.36. Vzz at Te2 is unsure, since it changes much with the k-points.", "At another element's site that isn't called unsure, a coarser mesh of k-points may change the gradient by up to a quarter, or by 0.04 × 10²¹ V/m² where it is small."]}, "run_times": {"this_property": ["r²SCAN+rVV10 single point with electric field gradients, 2 runs (16 atoms): 12 s (6×6×6 k-mesh) and 16 s (432 k-points) on 16 vCPUs (AMD EPYC)."]}}